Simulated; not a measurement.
{"formula": "Mg2HfSnN4", "space_group": "P2/m", "property": "relaxed structure and formation energy", "method": {"name": "r²SCAN", "program": "dft", "known_error": "On compounds other than oxides and halides in our tests, it missed measured formation enthalpies by 0.06 eV per atom and volumes by 1.6% on average. Its competing phases and elements may have used any of our builds. Put on one zero, their energies agreed within 0.13 meV per atom in nine of ten, but about one magnetic run in fifty ended in another state."}, "notes": ["A learned potential took the relaxation's first steps, and DFT finished it. No distortion of lower symmetry was looked for, except any that an order of spins or orbitals brings, so the crystal may be unstable against one.", "The values with spin–orbit coupling rest on a further run, with no atom moved. All the others leave it out.", "The hull is built from a list of measured and predicted phases of these elements, in the same method. Most of those were relaxed by a learned potential and then loosely by DFT, which in a few left the potential's cell as it was.", "In our tests the cohesive energies of 22 transition metals missed by 0.4 eV per atom on average, and a compound carries its elements' errors in proportion.", "A label such as Mg1 counts that element's sites, in the structure's order.", "The formation energy is relative to hcp Mg, hcp Hf, grey Sn and N₂ molecules.", "Our list of phases has no other structure of this formula, so none was compared.", "The gap in r²SCAN is typically 20 to 30% too narrow, by our tests."], "structure": {"cell": {"a": 5.483, "b": 3.174, "c": 5.492, "beta": 109.88}, "sites": [["Mg", "1a", 0, 0, 0], ["Mg", "1e", 0.5, 0.5, 0], ["Hf", "1f", 0, 0.5, 0.5], ["Sn", "1g", 0.5, 0, 0.5], ["N", "2m", 0.2412, 0, 0.7411], ["N", "2n", 0.2554, 0.5, 0.2601]], "relaxed_in": "r²SCAN", "before_relaxation": {"source": "a calculated one from the Alexandria database", "space_group": "P2/m", "cell": {"a": 5.522, "b": 3.196, "c": 5.536, "beta": 109.92}, "sites": [["Mg", "1a", 0, 0, 0], ["Mg", "1e", 0.5, 0.5, 0], ["Hf", "1f", 0, 0.5, 0.5], ["Sn", "1g", 0.5, 0, 0.5], ["N", "2m", 0.2393, 0, 0.7408], ["N", "2n", 0.254, 0.5, 0.2596]]}}, "values": {"formation_energy_eV_per_atom": -1.008, "energy_above_hull_meV_per_atom": 82, "cohesive_energy_eV_per_atom": 5.03, "band_gap_eV": 2.14, "gap_is_direct": false, "least_direct_gap_eV": 2.21, "density_g_per_cm3": 7.42, "volume_Å3_per_atom": 11.24, "magnetic_order": "none", "formation_energy_with_spin_orbit_eV_per_atom": -1.005, "band_gap_with_spin_orbit_eV": 2.14, "least_direct_gap_with_spin_orbit_eV": 2.18, "dimensions_of_bonding": 3, "is_polar": false, "nearest_neighbours_Å": {"Hf–N": 2.2, "Sn–N": 2.2, "Mg–N": 2.25}, "neighbours": {"Mg1": "6 N (2 at 2.25 and 4 at 2.27 Å) [MgN₆ octahedron]", "Mg2": "6 N (2 at 2.27 and 4 at 2.28 Å) [MgN₆ octahedron]", "Hf": "6 N (4 at 2.20 and 2 at 2.23 Å), 6 Mg (2 at 3.15 and 4 at 3.17 Å), 4 Sn at 3.17 Å and 2 Hf at 3.17 Å [HfN₆ octahedron]", "Sn": "6 N (4 at 2.20 and 2 at 2.25 Å), 6 Mg (2 at 3.15 and 4 at 3.17 Å), 4 Hf at 3.17 Å and 2 Sn at 3.17 Å [SnN₆ octahedron]", "N1": "2 Hf at 2.20 Å, 1 Sn at 2.25 Å and 3 Mg (1 at 2.25 and 2 at 2.28 Å)", "N2": "2 Sn at 2.20 Å, 1 Hf at 2.23 Å and 3 Mg at 2.27 Å"}, "shortest_distances_of_other_pairs_Å": {"Mg–Mg": 3.17}, "lowest_mixture_of_other_formulas": [{"formula": "MgHfN2", "space_group": "I4_1/amd", "share_of_atoms": 0.5, "formation_energy_eV_per_atom": -1.68, "structure_is_by_analogy": true}, {"formula": "MgSnN2", "space_group": "Pna2_1", "share_of_atoms": 0.5, "formation_energy_eV_per_atom": -0.501, "structure_is_from": "the Materials Project"}], "energy_above_that_mixture_meV_per_atom": 82}, "notes_on_the_results": {"notes": ["Through its 6 N, Mg1 shares edges with 6 Mg, 4 Hf and 2 Sn, and corners with 6 Sn. Through its 6 N, Mg2 shares edges with 6 Mg, 2 Hf and 4 Sn, and corners with 6 Hf. Through its 6 N, Hf shares edges with 6 Mg, 2 Hf and 4 Sn, and corners with 6 Mg. Through its 6 N, Sn shares edges with 6 Mg, 4 Hf and 2 Sn, and corners with 6 Mg.", "No moments survive from a start with parallel spins.", "The band gap is indirect, from a point near k = (0, 0.12, 0) to the zone-boundary point k = (0.5, 0.5, −0.5). The least direct gap lies at Γ. Here k is in the reciprocal axes of the conventional cell."]}, "run_times": {"relaxation_and_ground_state": ["The learned potential PET-MAD, first guess at the structure, which DFT may not use (8 atoms): 16 s on 4 vCPUs (AMD EPYC).", "r²SCAN single point, 3 runs (8 atoms): from 8 s (72 k-points) to 19 s (420 k-points) on 4 vCPUs (AMD EPYC), summing to 36 s.", "r²SCAN relaxation (8 atoms, 120 k-points, 5 steps): 12 s on 4 vCPUs (AMD EPYC).", "r²SCAN single point with band energies, 3 runs (8 atoms, 96 k-points): from 7 s (bands at 10 k-points) to 14 s (bands at 211 k-points) on 4 vCPUs (AMD EPYC), summing to 29 s.", "r²SCAN+SOC single point with band energies (8 atoms, 72 k-points, bands at 13 k-points): 12 s on 4 vCPUs (AMD EPYC).", "Together these used 7.0 vCPU-minutes."]}}